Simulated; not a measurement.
{"reaction": "Sc(nacnac)3 → Sc(nacnac)2 + nacnac", "what": "Loss of nacnac from tris(N,N'-dimethyl-2,4-pentanediiminato)scandium as a radical, in the gas", "ligands": {"nacnac": "N,N'-dimethyl-2,4-pentanediiminato"}, "about": "Each species is calculated as one uncharged molecule in vacuum, in its lowest form found, whatever its form in a real solid, liquid or vapour. Molecules are chosen to fill series, and some have never been made.", "series": ["Loss of nacnac from M(nacnac)3 as a radical, in the gas", "Loss of X from ScX3 as a radical, in the gas"], "method": {"program": "The DFT code, in Gaussian basis sets, with all electrons and scalar relativity (X2C).", "structures": "Shapes, conformers and spins were searched with the learned potential OrbMol-v2. The lowest few of each spin were then relaxed in PBE0-D3(BJ), which also gave the harmonic vibrations. That used x2c-TZVPPall on C and H, and the energies' basis on other atoms.", "energies": "Single points on those structures, each with a search for lower electronic states, in x2c-TZVPPall (quadruple zeta from K on) with added diffuse functions, and with no counterpoise correction. Open shells are unrestricted, and so is a singlet where that lowers it. Each species has the spin that is lowest in ωB97M-V, which is the main method. ωB97M(2) is a double hybrid. Its second-order term can fail badly for a partly filled d shell, above all in the first row.", "thermal_terms": "An ideal gas at 1 bar, of rigid rotors with PBE0-D3(BJ)'s unscaled harmonic vibrations. The entropy of modes under about 100 cm⁻¹ is damped by Grimme's formula. Only one conformer counts, so entropies and free energies of floppy molecules are rough. All the methods share these terms, and the spin–orbit shift.", "charges_and_bond_orders": "Intrinsic charges and spin populations come from the DFT code's own form of intrinsic atomic orbitals, and bond orders are Wiberg–Mayer indices in similar orbitals.", "spin_orbit_coupling": "Only degenerate radicals' first-order lowering is counted, from their PBE0 orbitals, or for a free atom from the DFT code's built-in PBE atom."}, "check_against_measurements": "This reaction counts as unchecked, as the check had too few cases like it. On 30 measured transition metals' bond enthalpies (nearly all to F, Cl or methyl, and none of them to Zr or Hf), ωB97M-V is off by a mean of 18 kJ/mol (4.8%), and passes the marks that were set beforehand.", "check_of_the_search": "Of 139 random reactions that were searched again, with 2.5 times the effort and other random starts, 0 of 263 species and 2 of 32 saddles came out over 4 kJ/mol lower. The largest fall in a barrier was 41 kJ/mol (13%). The reaction enthalpies moved by a mean of 0.1 kJ/mol (0.04%). That leaves out 1 whose repeat hadn't ended.", "doubts": ["Some of these results are doubtful; see the notes after them."], "products_less_reactants": {"enthalpy_at_298_K_kJ_per_mol": {"ωB97M-V": 437.7, "PBE0-D3(BJ)": 382.3, "r²SCAN-D4": 367.6, "ωB97M(2)": 443.7}, "agreement": "The 4 values agree on its sign. They span 76 kJ/mol, or 17% of ωB97M-V's.", "its_parts_kJ_per_mol": {"ωB97M-V electronic energy": 456.0, "spin–orbit shift": 0.0, "PBE0-D3(BJ) zero-point energy": -22.5, "heating to 298 K": 4.2}, "PBE0-D3(BJ)_entropy_at_298_K_J_per_mol_K": 247, "ωB97M-V_Gibbs_energy_at_1_bar_kJ_per_mol": {"298 K": 364, "500 K": 315, "700 K": 266}, "D3(BJ)_dispersion's_part_of_PBE0's_value_kJ_per_mol": 68.3}, "the_broken_bond_in_PBE0-D3(BJ)": {"ligand": "nacnac", "binds": "by 2 of its 2 possible donor atoms", "distances_Å": {"Sc–N": [2.232, 2.237]}, "sum_of_those_bonds'_orders": 0.81, "ligand's_intrinsic_charge_e": -0.48, "ligand's_Bader_charge_e": -0.71, "electronic_energy_to_part_the_unrelaxed_fragments_kJ_per_mol": 548, "their_relaxation_afterwards_kJ_per_mol": {"the rest": -104, "the ligand": -44}}, "ceilings_on_the_rate": {"method": "A rough ceiling, as no path was searched: the equilibrium constant, times the rate at which the two products would rejoin if every collision of hard spheres 5 Å across did so, and at most kT/h. A barrier to rejoining, a change of spin or the need to line up makes the real rate lower, perhaps by powers of ten. It's the forward rate alone, in the high-pressure limit, so a small molecule at a reactor's pressure can be far slower, and a surface far faster. The rates aren't checked against measurements, and an error of 10 kJ/mol changes one 8-fold at 300 °C. The methods share their entropies, whose error can be tenfold too, and isn't in the spread.", "200 °C": {"log10_of_the_rate_per_s": {"ωB97M-V": -25.9, "PBE0-D3(BJ)": -19.8, "r²SCAN-D4": -18.1, "ωB97M(2)": -26.5}, "spread_across_methods_in_powers_of_ten": 8.4, "in_ωB97M-V": {"set_by": "the products' parting", "ΔH_kJ_per_mol": 437, "log10_of_the_prefactor_of_exp(−ΔH/RT)_per_s": 22.4}}, "300 °C": {"log10_of_the_rate_per_s": {"ωB97M-V": -17.5, "PBE0-D3(BJ)": -12.5, "r²SCAN-D4": -11.1, "ωB97M(2)": -18.0}, "spread_across_methods_in_powers_of_ten": 6.9, "in_ωB97M-V": {"set_by": "the products' parting", "ΔH_kJ_per_mol": 436, "log10_of_the_prefactor_of_exp(−ΔH/RT)_per_s": 22.2}}, "400 °C": {"log10_of_the_rate_per_s": {"ωB97M-V": -11.6, "PBE0-D3(BJ)": -7.3, "r²SCAN-D4": -6.2, "ωB97M(2)": -12.1}, "spread_across_methods_in_powers_of_ten": 5.9, "in_ωB97M-V": {"set_by": "the products' parting", "ΔH_kJ_per_mol": 435, "log10_of_the_prefactor_of_exp(−ΔH/RT)_per_s": 22.1}}}, "species": [{"species": "Sc(nacnac)3", "name": "tris(N,N'-dimethyl-2,4-pentanediiminato)scandium", "formula": "C21H39N6Sc", "spin": "singlet", "starts_relaxed": {"by the learned potential": 36, "by DFT, until clearly higher": 2}, "in_PBE0-D3(BJ)": {"bonds_to_the_centre": [{"ligand": "nacnac", "count": 1, "binds": "by 2 of its 2 possible donor atoms", "distances_Å": {"Sc–N": [2.232, 2.237]}, "sum_of_those_bonds'_orders": 0.81, "ligand's_intrinsic_charge_e": -0.48}, {"ligand": "nacnac", "count": 1, "binds": "by 2 of its 2 possible donor atoms", "distances_Å": {"Sc–N": [2.19, 2.215]}, "sum_of_those_bonds'_orders": 0.84, "ligand's_intrinsic_charge_e": -0.45}, {"ligand": "nacnac", "count": 1, "binds": "by 2 of its 2 possible donor atoms", "distances_Å": {"Sc–N": [2.189, 2.228]}, "sum_of_those_bonds'_orders": 0.84, "ligand's_intrinsic_charge_e": -0.45}], "angles_degrees": {"N–Sc–N": [82, 83, 85, 86, 87, 90, 91, 97, 106, 162, 169, 172]}, "centre's_charge_e": {"intrinsic": 1.37, "Bader": 2.1}, "dipole_moment_D": 0.09, "highest_filled_level_eV": -4.98, "orbital_gap_eV": 4.24, "zero_point_energy_kJ_per_mol": 1528.4, "entropy_at_298_K_J_per_mol_K": 852, "strongest_harmonic_infrared_bands_[cm⁻¹,km/mol]": [[1538, 577], [1547, 318], [1580, 364], [1588, 315], [1619, 698]], "atoms_Å": "Sc 0.000 0.000 0.000; C -1.333 4.252 1.202; C -1.333 2.882 0.578; N -0.382 2.019 0.884; C 0.541 2.419 1.934; C -2.397 2.617 -0.293; C -2.749 1.412 -0.915; C -4.027 1.444 -1.710; N -2.043 0.299 -0.847; C -2.565 -0.849 -1.566; H -2.118 4.873 0.778; H -1.494 4.187 2.281; H -0.373 4.752 1.057; H 1.185 3.254 1.630; H 1.182 1.578 2.183; H 0.019 2.723 2.847; H -3.079 3.440 -0.457; H -4.520 2.408 -1.616; H -3.832 1.260 -2.769; H -4.718 0.666 -1.377; H -3.462 -1.265 -1.089; H -2.823 -0.613 -2.603; H -1.806 -1.626 -1.599; C 4.139 -1.127 1.333; C 2.651 -0.910 1.364; N 2.118 0.056 0.647; C 3.005 1.008 0.019; C 1.919 -1.752 2.219; C 0.584 -1.608 2.622; C 0.153 -2.394 3.829; N -0.279 -0.822 2.011; C -1.582 -0.619 2.605; H 4.416 -2.024 1.881; H 4.488 -1.220 0.302; H 4.669 -0.280 1.776; H 2.418 1.832 -0.389; H 3.725 1.438 0.725; H 3.569 0.569 -0.811; H 2.495 -2.496 2.752; H -0.135 -1.723 4.643; H 0.954 -3.037 4.186; H -0.721 -3.011 3.605; H -2.166 -1.546 2.674; H -1.522 -0.194 3.614; H -2.150 0.081 1.991; C 1.727 -3.946 -1.286; C 1.279 -2.512 -1.344; N 0.240 -2.124 -0.631; C -0.534 -3.151 0.035; C 2.004 -1.676 -2.208; C 1.678 -0.375 -2.618; C 2.401 0.153 -3.826; N 0.782 0.374 -2.011; C 0.423 1.646 -2.599; H 1.898 -4.249 -0.249; H 2.645 -4.093 -1.850; H 0.966 -4.615 -1.694; H -0.871 -3.933 -0.654; H -1.424 -2.705 0.480; H 0.024 -3.633 0.846; H 2.821 -2.146 -2.737; H 2.898 1.101 -3.603; H 1.698 0.351 -4.639; H 3.143 -0.557 -4.181; H -0.336 2.133 -1.986; H 0.006 1.538 -3.607; H 1.277 2.332 -2.669"}}, {"species": "Sc(nacnac)2", "name": "bis(N,N'-dimethyl-2,4-pentanediiminato)scandium", "formula": "C14H26N4Sc", "spin": "doublet", "⟨S²⟩_in_ωB97M-V": 0.766, "starts_relaxed": {"by the learned potential": 32, "by DFT, until clearly higher": 2}, "in_PBE0-D3(BJ)": {"bonds_to_the_centre": [{"ligand": "nacnac", "count": 2, "binds": "by 2 of its 2 possible donor atoms", "distances_Å": {"Sc–N": [2.091, 2.091]}, "sum_of_those_bonds'_orders": 1.14, "ligand's_intrinsic_charge_e": -0.62}], "angles_degrees": {"N–Sc–N": [89, 120]}, "centre's_charge_e": {"intrinsic": 1.23, "Bader": 1.89}, "centre's_intrinsic_spin_population": 0.44, "dipole_moment_D": 0.01, "highest_filled_level_eV": -2.79, "orbital_gap_eV": 1.92, "zero_point_energy_kJ_per_mol": 1009.5, "entropy_at_298_K_J_per_mol_K": 663, "strongest_harmonic_infrared_bands_[cm⁻¹,km/mol]": [[822, 334], [1309, 348], [1389, 448], [1422, 493], [2993, 296]], "atoms_Å": "Sc 0.000 0.000 0.000; C 2.933 -3.190 1.090; C 2.357 -1.847 0.744; N 1.044 -1.742 0.497; C 0.214 -2.924 0.572; C 3.242 -0.762 0.698; C 3.001 0.588 0.410; C 4.179 1.518 0.440; N 1.789 1.076 0.113; C 1.646 2.487 -0.171; H 2.471 -3.602 1.991; H 4.005 -3.120 1.262; H 2.764 -3.916 0.290; H 0.506 -3.698 -0.147; H 0.210 -3.381 1.569; H -0.823 -2.654 0.344; H 4.272 -1.004 0.920; H 5.091 0.981 0.695; H 4.330 2.004 -0.528; H 4.038 2.317 1.174; H 0.595 2.708 -0.391; H 2.227 2.809 -1.043; H 1.933 3.124 0.673; C -3.966 1.266 1.622; C -2.891 0.854 0.659; N -1.662 0.591 1.123; C -1.401 0.712 2.541; C -3.242 0.764 -0.694; C -2.467 0.410 -1.806; C -3.147 0.407 -3.145; N -1.172 0.078 -1.730; C -0.459 -0.275 -2.938; H -4.139 0.498 2.381; H -4.905 1.444 1.102; H -3.695 2.181 2.156; H -1.562 1.728 2.919; H -2.010 0.032 3.147; H -0.353 0.462 2.739; H -4.273 1.005 -0.915; H -3.108 -0.581 -3.612; H -2.664 1.101 -3.839; H -4.191 0.696 -3.051; H 0.580 -0.517 -2.690; H -0.429 0.541 -3.670; H -0.878 -1.155 -3.440"}}, {"species": "nacnac", "name": "the neutral radical of the N,N'-dimethyl-2,4-pentanediiminato ligand", "formula": "C7H13N2", "smiles": "C[N]C(C)=CC(C)=NC", "spin": "doublet", "⟨S²⟩_in_ωB97M-V": 0.799}], "notes_on_the_results": {"doubts": ["Without the double hybrid the functionals' values of the reaction energy still span 70 kJ/mol, and no CCSD(T) decides between them."]}, "run_times": ["search over shapes, conformers and spins, with the learned potential OrbMol-v2, 3 runs (22 to 67 atoms): 84 to 488 s each on 4 vCPUs (AMD EPYC, Intel Xeon).", "PBE0-D3(BJ) relaxations and vibrations, in the DFT code (67 atoms): 99 s on one H200.", "single points in four functionals, with PBE0's charges and bond orders, in the DFT code (67 atoms): 48 s on one H200.", "PBE0-D3(BJ) relaxations and vibrations, in the DFT code (45 atoms): 8,084 s on 16 vCPUs (AMD EPYC).", "single points in four functionals, with PBE0's charges and bond orders, in the DFT code (45 atoms): 1,013 s on 16 vCPUs (AMD EPYC).", "PBE0-D3(BJ) relaxations and vibrations, in the DFT code (22 atoms): 94 s on 8 vCPUs (AMD EPYC).", "single points in four functionals, with PBE0's charges and bond orders, in the DFT code (22 atoms): 58 s on 8 vCPUs (AMD EPYC).", "PBE0-D3(BJ) single points of the two unrelaxed fragments, in the DFT code (45 atoms): 25 s on 32 vCPUs (AMD EPYC)."]}